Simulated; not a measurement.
{"formula": "YbAgAuSi2", "space_group": "I-4m2", "property": "optical response and colour of a metal", "method": {"name": "r²SCAN", "program": "dft", "known_error": "In our tests on 21 metals, its reflectance near 633 nm missed the measured one by 4 percentage points in the median, but by 19 to 28 in copper, TiN and AuAl₂, and in an earlier test by 38 in VN."}, "notes": ["The spectrum is that of independent particles, without local fields or spin–orbit coupling. The free electrons' damping isn't calculated, but taken as 0.1 eV. The transitions between bands are smeared by 0.1 eV, and their lifetimes, which would smooth peaks and dips, are left out.", "A reflectance is a flat surface's at normal incidence, and the colour is that of its mirror reflection in daylight. They and ε are means over polarisations. The film is free-standing and has that mean ε, and the sunlight is AM1.5G. The sphere is far smaller than the wavelength, and a value for a range is a mean over photon energy. The dip is the lowest clear local minimum from 390 to 750 nm, and its place is only rough.", "The lowest plasmon is taken as the first energy at which ε₁ rises through zero with an ε₂ under 2, or under 5 if that zero is sharp. The strongest peak of energy loss can lie far higher. Over 8 eV ε₁ often grazes zero, so the plasmon can be many eV wide, and another zero could have counted. Its energy hasn't been tested against measurement.", "The remaining notes are on the crystal's structure and ground state.", "r²SCAN binds trivalent Yb too weakly, by about 0.6 eV for each Yb atom beyond its usual error, and divalent YbCl₂ by 0.4, in our tests against measurement. It also puts Yb's filled 4f levels too high, which narrows the gap of a compound of divalent Yb or closes it."], "caution": "The crystal's structure or ground state is in some doubt; see the notes after the results.", "structure": {"cell": {"a": 4.212, "c": 10.382}, "sites": [["Yb", "2a", 0, 0, 0], ["Ag", "2c", 0, 0.5, 0.25], ["Au", "2d", 0, 0.5, 0.75], ["Si", "4e", 0, 0, 0.3904]], "relaxed_in": "r²SCAN", "starting_structure": "a calculated one from the Open Quantum Materials Database"}, "values": {"unscreened_plasma_energy_of_free_electrons_eV": 4.57, "least_unscreened_plasma_energy_over_polarisations_eV": 4.35, "polarisation_of_plasmon_and_onset": "along c", "lowest_plasmon_eV": 15.2, "interband_onset_eV": null, "reflectance_percent": {"450 nm": 43, "550 nm": 43, "633 nm": 44, "650 nm": 43}, "permittivity_at_633_nm": {"ε1": 2.2, "ε2": 13}, "dip_in_reflectance": {"wavelength_nm": 420, "reflectance_percent": 42}, "interband_ε2": {"0.5 eV": 72, "0.75 eV": 52, "1 eV": 19, "1.25 eV": 16, "1.5 eV": 11, "2 eV": 13, "3 eV": 12, "5 eV": 8.0}, "colour_CIELAB": {"L*": 72, "a*": 0, "b*": 1, "C*": 1}, "sunlight_absorbed_by_an_opaque_piece_percent": 45, "daylight_through_a_10_nm_film_percent": 34, "width_of_hyperbolic_range_eV": 0.0, "absorption_of_a_small_sphere_in_water_um2_per_um3": {"400 to 700 nm": 17, "700 to 1350 nm": 9.1}, "mean_interband_ε2_from_800_to_2500_nm": 34}, "ground_state": {"method": "r²SCAN", "program": "dft", "energy_above_hull_meV_per_atom": 23, "magnetic_order": "none"}, "notes_on_the_results": {"notes": ["The free electrons' plasma energy is 4.57 eV (4.4 across c and 5.0 along c). The plasmon is given for light polarised along c, where the crystal conducts best. That polarisation's ε₁ first rises through zero at 1.76 eV, but with an ε₂ of 14 that is too damped to count as a plasmon. The lowest zero that is sharp, or has little loss, is the plasmon at 15.20 eV.", "Up to 8 eV, the mean ε₂ of the transitions between bands has local peaks of 91 at 0.6 eV and 13 at 2.0 eV. For light polarised along c, the ε₂ of the transitions between bands is already over 1 at 0.3 eV, the lowest energy that is looked at, so no onset is given. A clear window, in which it stays under 1 just above the plasmon, is looked for only where the plasmon lies under 5 eV.", "At 633 nm, by axis, ε is 2.5 + 11i across c and 1.6 + 18i along c. Depending on the polarisation, it reflects 40% across c and 51% along c, a contrast of 10 points by the unrounded values.", "Between 0.5 and 5 eV, a small sphere of it in water absorbs with its most prominent peak at 1.60 eV, where its cross-section for each volume is 15 μm² per μm³ and ε is −1.2 + 9.7i for the polarisation that absorbs most. By 5 eV that cross-section has risen further, to 67. The sphere's plasmon needs ε₁ near −3.5 and a small ε₂.", "From 2.04 eV to 4.04 eV, ε₁ is negative for one polarisation and positive for another, and that is the widest of several such stretches. But to count as hyperbolic it has to be larger in size than ε₂ in both, and no such range is 0.05 eV wide. Within that stretch it comes nearest at 2.56 eV, where ε is 4.8 + 12i across c and −3.2 + 13i along c.", "r²SCAN puts the filled d bands of Ag and Au too high, so any transitions from them begin too low, in a true metal by some tenths of an eV. Correlation, which makes the electrons of a narrow f band heavier, is left out, so the real plasma energies are probably lower. r²SCAN misplaces the f levels of Yb, so the transitions from or to them are unreliable.", "The remaining notes are on the crystal's structure and ground state.", "Spin–orbit coupling takes the ground state's density of states at the Fermi level from 0.42 to 0.72 per eV per atom. So large a change may come from a sharp peak, and is then unreliable."]}, "run_times": {"this_property": ["r²SCAN single point with independent-particle optics (5 atoms, 600 k-points, 69 bands, k·p interpolation between the k-points): 2.0 min on 4 vCPUs (Intel Xeon)."]}}